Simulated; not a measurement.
{"formula": "Ta2O5", "space_group": "Cm", "property": "doping limits", "method": {"name": "r²SCAN supercells of the charged native defects, at one k-point, corrected for their size, and set against HSE06's band edges", "program": "VASP 6.6.1, with our DFT code for the band edges and the permittivity, and pydefect 0.10.1 for the correction", "known_error": "Where two crystals' limits differed by 0.75 eV or more, the one with the lower value had reached the higher measured carrier density in 26 of 26 p-type pairs, mostly against three oxides, and 36 of 47 n-type ones, and in wide gaps the limits can be too hopeful by 0.7 eV or more."}, "notes": ["A limit is the Fermi level at which the first of these native defects costs nothing, and says nothing of whether a dopant dissolves or is shallow.", "The remaining notes are on the crystal's structure and ground state.", "In a wide-gap oxide of Ti, V, Nb, Ta, Mo or W, the gap in r²SCAN is typically 0 to 15% below the measured edge of absorption, by our tests."], "caution": "The crystal's structure or ground state is in some doubt; see the notes after the results.", "structure": {"cell": {"a": 12.646, "b": 6.989, "c": 7.149, "beta": 121.84}, "sites": [["Ta", "2a", 0, 0, 0], ["Ta", "2a", 0.0483, 0, 0.5536], ["Ta", "2a", 0.4796, 0, 0.4523], ["Ta", "2a", 0.5438, 0, 0.0457], ["Ta", "4b", 0.2739, 0.2641, 0.0405], ["O", "2a", 0.0739, 0, 0.3191], ["O", "2a", 0.3158, 0, 0.161], ["O", "2a", 0.5091, 0, 0.7393], ["O", "2a", 0.5946, 0, 0.3662], ["O", "2a", 0.7285, 0, 0.1449], ["O", "2a", 0.8262, 0, 0.9457], ["O", "2a", 0.9562, 0, 0.7042], ["O", "4b", 0.1249, 0.208, 0.0603], ["O", "4b", 0.165, 0.1949, 0.737], ["O", "4b", 0.4238, 0.2005, 0.9943], ["O", "4b", 0.4255, 0.269, 0.3751]], "relaxed_in": "r²SCAN", "starting_structure": "a calculated one from the Materials Project"}, "values": {"host_band_gap_eV": 4.64, "p_type_limit_above_valence_band_eV": 1.86, "n_type_limit_below_conduction_band_eV": 1.38, "growth_for_these_limits": "the best for each doping"}, "ground_state": {"method": "r²SCAN", "program": "our DFT code", "energy_above_hull_meV_per_atom": 56, "magnetic_order": "none"}, "notes_on_the_results": {"notes": ["The limits are from vacancies of Ta and O; the vacancy of a whole TaO₅ ion; interstitial Ta and O; the antisites O on Ta and Ta on O. Of the sites of Ta and O, only three each were calculated. Net charges are in brackets, with any spin. With its electrons paired, each is taken at its usual charges, or, if it has none, at growing charges of both signs, up to one that is too great for it, and beyond 4 only as far as its ions' full charges lead. Unpaired electrons are tried where one of those states has a level for them. A listed state needn't be the defect's stable one anywhere in the gap, and at a high charge may include carriers that the host traps beside it. No molecular ion was calculated as an interstitial. The supercell has 84 atoms, and its images lie 10.0 Å apart. There, at one mean-value k-point, away from Γ, VASP relaxed 85 defect structures with PBEsol, and then, with r²SCAN, each defect's best at each charge that it held. A relaxation stops, often at its first step in the second functional, once it is predicted to gain under 4 meV more in the first or 8 meV in the second, and that gain is counted. One that runs out of steps may have up to 50 meV left. The size correction (after Kumagai and Oba) uses a static permittivity of 22 to 33 by axis.", "Aligned by the mean electrostatic potential, HSE06's valence-band top lies 0.70 eV below r²SCAN's, and its conduction-band bottom 0.36 eV above r²SCAN's, whose gap is 3.57 eV with the supercell's settings. These values leave out spin–orbit coupling, which narrows the ground state's gap by 0.04 eV. HSE06 can make a gap this wide too narrow, and both limits too hopeful. In our tests the limits were up to 0.7 eV too hopeful in main-group oxides and nitrides, and the gaps fell shortest in salts, while those of titanates and a tantalate were about right. The chemical potentials are bounded by the crystal's competing phases, calculated in our DFT code with r²SCAN at 0 K, and by O₂ at 1000 K and 1 bar, with free energies from CODATA and the NIST-JANAF tables. Any lower form of its own formula is ignored.", "p-type limit: 1.86 eV, counted from the valence-band top into the gap. With the Fermi level there, interstitial Ta (5+) costs nothing. This is in the growth that favours p-type doping most, with chemical potentials, counted from the elements at 0 K, of −7.87 eV for Ta and −1.10 eV for O, in equilibrium with O₂ gas at 1000 K and 1 bar.", "In that growth, with the Fermi level at the valence-band top, the formation energies, in the order in which the donors would pin it, are −9.29 eV for interstitial Ta (5+), −3.53 eV for the O vacancy (2+), −11.92 eV for Ta on O (7+), −8.59 eV for Ta on O (6+, spin 1/2), −5.62 eV for interstitial Ta (4+, spin 1/2), −6.59 eV for the TaO₅ vacancy (5+), −5.41 eV for Ta on O (5+), −0.92 eV for Ta on O (4+, spin 1/2), 2.28 eV for Ta on O (3+), 5.01 eV for O on Ta (3+, spin 1), 6.11 eV for Ta on O (2+, spin 1/2), 6.15 eV for O on Ta (2+, spin 1/2), 7.22 eV for O on Ta (+) and 10.12 eV for Ta on O (+). For a lower form of Ta on O (+) there is only a rough estimate from PBEsol, by which it would pin the Fermi level later. Interstitial Ta (5+) has 6 O at 1.96 to 2.04 Å, and 2 O atoms have moved 0.7 to 0.8 Å towards it.", "n-type limit: 1.38 eV, counted from the conduction-band bottom into the gap. With the Fermi level there, interstitial O (2−) costs nothing. This is in the growth that favours n-type doping most, with chemical potentials, counted from the elements at 0 K, of −3.83 eV for Ta and −2.72 eV for O, in equilibrium with solid Ta₁₂O₂₉ (structure by analogy). The limit depends on how stable solid Ta₁₂O₂₉ really is, for which only a predicted structure was used.", "In that growth, with the Fermi level at the conduction-band bottom, the formation energies, in the order in which the acceptors would pin it, are −2.76 eV for interstitial O (2−), −3.57 eV for the Ta vacancy (5−), −4.45 eV for O on Ta (7−), −1.72 eV for O on Ta (6−, spin 1/2), −0.58 eV for the Ta vacancy (4−, spin 1/2), 0.78 eV for O on Ta (5−), 1.52 eV for O on Ta (4−, spin 1/2), 1.71 eV for interstitial O (−, spin 1/2), 5.24 eV for O on Ta (3−), 7.11 eV for O on Ta (2−, spin 1/2), 8.21 eV for Ta on O (−) and 10.20 eV for O on Ta (−). Interstitial O (2−) has 3 Ta at 1.95 to 2.06 Å and 3 O at 2.23 to 2.27 Å, and 2 O atoms have moved 0.8 Å away from it.", "O on Ta (4+) is left out, since it doesn't hold that charge here, and takes electrons from the valence band or from distant atoms. Ta on O (3−) and Ta on O (2−) are left out, since each doesn't hold that charge here, and gives electrons to the conduction band or to distant atoms. Whether a defect holds a charge was tested only in PBEsol or r²SCAN, so a state that is left out might be held with the Fermi level between r²SCAN's band edge and HSE06's. A hole or an electron in a wide orbital that is made of a band's own states is taken to move with that band's edge from r²SCAN to HSE06. The formation energies above include that change, which is 0.70 eV for interstitial O (−, spin 1/2).", "The remaining notes are on the crystal's structure and ground state.", "The crystal lies 56 meV per atom above another structure of this formula, one built by analogy with a form of Nb₂O₅, in space group C2/c.", "Another structure of this formula, one from the Materials Project in space group C2/m, lies 42 meV per atom below the crystal."]}, "run_times": {"this_property": ["Our DFT code, r²SCAN single point (21 atoms, 48 k-points): 16 s on 4 vCPUs (AMD EPYC).", "Our DFT code, HSE06 single point with band energies (21 atoms, 3×3×3 k-mesh, bands at 6 k-points): 1.9 min on 16 vCPUs (AMD EPYC).", "Our DFT code, r²SCAN single point with band energies (21 atoms, 75 k-points, bands at 4 k-points): 26 s on 4 vCPUs (AMD EPYC).", "Our DFT code, r²SCAN DFPT Γ-point phonons, permittivity and Born charges with their ground state (21 atoms, 48 k-points, further k-points of its own for the field's response): 69 s on 16 vCPUs (AMD EPYC).", "pydefect, finite-size charge corrections, 113 runs: 2 to 4 s each on 4 vCPUs, summing to 4.7 min.", "Its runs, timed or not, include those on the perfect crystal, and any on an element, but not those behind its hull of competing phases."]}}